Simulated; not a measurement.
{"formula": "Y3CuAl3Ge2", "space_group": "P-62m", "property": "plasma frequency and Fermi velocity", "method": {"name": "r²SCAN", "program": "The DFT code and BoltzTraP2 26.3.1", "known_error": "In our tests on 28 metals, its plasma frequencies missed the measured ones by 13% in the median and were mostly too high, most of all in the magnets Fe and FeSn, at 1.7 and 2.6 times the measured."}, "notes": ["BoltzTraP2 interpolated the bands from 126 irreducible k-points. The sums over the Fermi surface are at 300 K, without spin–orbit coupling. The plasma frequency is Drude's, unscreened. All electrons are taken to have one mean free path λ, which isn't calculated. Correlations that make electrons heavier are left out."], "structure": {"cell": {"a": 6.996, "c": 4.164}, "sites": [["Y", "3f", 0.4027, 0, 0], ["Cu", "1a", 0, 0, 0], ["Al", "3g", 0.7698, 0, 0.5], ["Ge", "2d", "1/3", "2/3", 0.5]], "relaxed_in": "r²SCAN", "starting_structure": "a calculated one from the Alexandria database"}, "values": {"plasma_frequency_eV": 3.49, "rms_fermi_velocity_1e5_m_per_s": 4.96, "resistivity_times_mean_free_path_1e-16_ohm_m2": 20.7, "lowest_plasma_frequency_eV": 3.0, "highest_plasma_frequency_eV": 3.71, "resistivity_times_mean_free_path_along_best_axis_1e-16_ohm_m2": 18.4, "resistivity_times_mean_free_path_along_worst_axis_1e-16_ohm_m2": 27.6}, "ground_state": {"method": "r²SCAN", "program": "dft", "energy_above_hull_meV_per_atom": 0, "magnetic_order": "none"}, "notes_on_the_results": {"notes": ["The plasma frequency is 3.71 eV in the ab plane and 3.00 along c, with a root mean square of 3.49. On their own k-mesh, these sums have 0.37 states per eV and atom at the Fermi level.", "The resistivity times λ is 18.4 × 10⁻¹⁶ Ω m² in the ab plane and 27.6 along c, with a harmonic mean of 20.7."]}, "run_times": {"this_property": ["r²SCAN single point with band energies (9 atoms, 360 k-points, bands at 48 k-points): 18 s on 4 vCPUs (AMD EPYC).", "r²SCAN single point with band energies, 2 runs (9 atoms, 360 k-points): 11 s (bands at 126 k-points) and 17 s (bands at 320 k-points) on 16 vCPUs (AMD EPYC).", "BoltzTraP2, band interpolation and Boltzmann transport, 2 runs (9 atoms, 3 bands): 3 s (48 irreducible k-points) and 3 s (126 irreducible k-points) on 4 vCPUs (AMD EPYC).", "Together these used 9.1 vCPU-minutes."]}}